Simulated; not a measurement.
{"formula": "BiGaO3", "space_group": "Pcca", "property": "core-level shift in X-ray photoemission", "of": {"line": "O 1s", "reference": "IrO₂, in space group 136"}, "method": {"name": "r²SCAN without spin–orbit coupling, with a core electron taken out of one atom in a supercell of 80 atoms, and the valence electrons relaxed (ΔSCF). Our own script subtracts the reference crystal's result", "program": "VASP 6.6.1, with our DFT code and pydefect 0.10.1 for a charged supercell's images", "known_error": "In our tests on 16 lines of oxides with a gap, 11 shifts were 0.4 to 1.5 eV above the measured ones, by 1.1 on average, and the others, which were Ti's and those of the narrow-gap Bi₂O₂Se, were up to 0.8 below them."}, "notes": ["The hole leaves the supercell charged. The screening part includes a correction of +0.42 eV for its periodic images, with the electrons' permittivity of 4.5 to 5.1 that our DFT code gives in r²SCAN.", "Counted from the valence band's top, as the known error's measurements of such crystals are too, a shift tells as much of that top as of the atom's charge. Counted from the Fermi level, as most spectra are, the line would lie higher by up to that top's real distance from the conduction band. The top is r²SCAN's, whose error differs between kinds of state, so a small shift between two crystals with unlike tops may be the functional's.", "The sites of O are numbered as the structure lists them, and a value without a site is the mean over its atoms.", "A positive shift is a higher binding energy than the reference's. The initial-state part is from the level's depth in the ground state, and the screening part is positive where the hole is screened less well than in the reference. Satellites, vibrations and surfaces are left out.", "The level's depth is from the crystal's own cell, and the screening part from two runs of the supercell with the same settings, with the hole and without. There the hole's atom is a species of its own, and the others may have softer PAW files.", "The reference was calculated at its measured structure.", "The remaining notes are on the crystal's structure and ground state.", "The measured crystal that matches it was made under high pressure, and may be only metastable at normal pressure.", "With spin–orbit coupling a gap in r²SCAN is usually too narrow, so it needn't be nearer the real one than the gap without."], "caution": "The crystal's structure or ground state is in some doubt; see the notes after the results.", "structure": {"cell": {"a": 5.432, "b": 5.141, "c": 9.967}, "sites": [["Bi", "4d", 0.25, 0, 0.1106], ["Ga", "4e", 0.25, 0.5, 0.3574], ["O", "4c", 0, 0.3625, 0.25], ["O", "8f", 0.0972, 0.2311, 0.9479]], "relaxed_in": "r²SCAN", "starting_structure": "a measured one from the Crystallography Open Database"}, "values": {"binding_energy_from_the_valence_band_top_eV": 528.6, "binding_energy_shift_eV": -1.4, "initial_state_part_eV": -2.67, "screening_part_eV": 1.27, "binding_energy_from_the_valence_band_top_by_site_eV": {"O1": 528.54, "O2": 528.64}, "binding_energy_shift_by_site_eV": {"O1": -1.46, "O2": -1.36}, "initial_state_part_by_site_eV": {"O1": -2.79, "O2": -2.61}, "screening_part_by_site_eV": {"O1": 1.33, "O2": 1.25}, "counted_from": "the valence band's top", "reference_counted_from": "the Fermi level"}, "ground_state": {"method": "r²SCAN", "program": "our DFT code", "energy_above_hull_meV_per_atom": 16, "magnetic_order": "none"}, "notes_on_the_results": {"notes": ["The remaining notes are on the crystal's structure and ground state.", "Only estimates put some other structures of this formula higher, so one may still be lower. They rest partly on a stored DFT result in our DFT code's r²SCAN+rVV10, shifted by a fit to the scale of our DFT code's r²SCAN, and partly on a structure that a learned potential relaxed, and DFT didn't.", "Without spin–orbit coupling, a wide gap in r²SCAN of an oxide of Bi is typically within about 10% of the measured edge of absorption."]}, "run_times": {"this_property": ["Our DFT code, r²SCAN DFPT permittivity and Born charges with their ground state (20 atoms, 64 k-points, 240-point k-mesh for the field's response in a reduced basis): 2.8 min on 16 vCPUs (AMD EPYC).", "pydefect, image-charge correction: 2 s on 4 vCPUs (Intel Xeon).", "Its runs, timed or not, include those on its reference."]}}